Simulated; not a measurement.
{"formula": "Sr2CeHfAs4", "space_group": "P2/m", "property": "orbital make-up of the electronic states", "method": {"name": "r²SCAN+rVV10, with Löwdin's projections of the states", "program": "our DFT code", "known_error": "In our tests on 61 crystals, our DFT code and VASP agreed within 0.05 eV on a centre and 1 point on a share nine times in ten, but another choice of orbitals often changes a share by 10 to 60% of itself, and typically moves a centre by 0.1 eV, or by 0.3 for an early metal's d and 0.7 for a metal's p."}, "notes": ["Our DFT code projects the states on free atoms' orbitals, made orthogonal by Löwdin's method, and our own script averages over energy, so counts and shares are approximate.", "A shell's centre is the mean energy of the middle 80% of its filled states, over all its element's atoms, and its marks are the means around their 10% and 90% points. Its count includes its share of the bonds, so a formally empty shell has one too.", "Energies are from the valence-band top, and states are counted down to −12 eV, or −17 for Ce 5d, Hf 5d, As 4s and As 4p. A shell may have gaps between its marks, so its centre is a mean and needn't be a level. Weight in a distant band can pull a mark far out, and the centre too.", "The shares of the highest filled and the lowest empty state are means over any states that are degenerate with them. Those within 0.3 eV can differ, since a flatter band nearby can outweigh that state.", "The rest of the states lies in shells that aren't named, such as most elements' outer s, or in no orbital, as between the atoms. Most metals' empty p shells aren't projected on, so their neighbours' counts and shares take in part of that weight.", "The empty d shell of Sr is projected on for the shares, and not for the counts.", "The d shells of Sr and Ce are wide enough to take in part of the neighbours' states, so their weight in the filled states can be too high.", "These states are calculated without spin–orbit coupling, which would split Ce 4f and Hf 5d.", "The remaining notes are on the crystal's structure and ground state.", "r²SCAN leaves the 4f electron of trivalent Ce at the Fermi level, which can make an insulator a metal. A partly filled 4f shell has several states in r²SCAN, and a calculation can end in one that is up to 0.1 eV per atom above the lowest."], "caution": "The crystal's structure or ground state is in some doubt; see the notes after the results.", "values": {"filled_shells": {"Ce 5d": {"electrons_per_atom": 2.3, "centre_eV": null, "lower_mark_eV": null, "upper_mark_eV": -1.0}, "Ce 4f": {"electrons_per_atom": 1.0, "centre_eV": -0.76, "lower_mark_eV": -1.9, "upper_mark_eV": -0.3}, "Hf 5d": {"electrons_per_atom": 2.7, "centre_eV": null, "lower_mark_eV": null, "upper_mark_eV": -1.2}, "As 4s": {"electrons_per_atom": 1.6, "centre_eV": -9.88, "lower_mark_eV": -10.4, "upper_mark_eV": -8.8}, "As 4p": {"electrons_per_atom": 4.1, "centre_eV": -1.83, "lower_mark_eV": -3.2, "upper_mark_eV": -0.7}}, "shares_within_0.3_eV_of_the_valence_band_top_percent": {"As 4p": 56, "Ce 4f": 33, "Sr 4d": 5, "Hf 5d": 2, "Ce 5d": 2, "the rest": 2}, "shares_within_0.3_eV_of_the_conduction_band_bottom_percent": {"Ce 4f": 88, "Sr 4d": 4, "Hf 5d": 4, "Ce 5d": 2, "As 4p": 1, "the rest": 1}, "shares_of_the_highest_filled_state_percent": {"Ce 4f": 52, "As 4p": 47, "the rest": 2}, "shares_of_the_lowest_empty_state_percent": {"Sr 4d": 39, "Hf 5d": 36, "Ce 5d": 19, "As 4p": 3, "the rest": 3}}, "structure": {"cell": {"a": 7.192, "b": 4.154, "c": 7.438, "beta": 108.63}, "sites": [["Sr", "1a", 0, 0, 0], ["Sr", "1e", 0.5, 0.5, 0], ["Ce", "1f", 0, 0.5, 0.5], ["Hf", "1g", 0.5, 0, 0.5], ["As", "2m", 0.253, 0, 0.7173], ["As", "2n", 0.2742, 0.5, 0.2873]], "relaxed_in": "r²SCAN+rVV10", "starting_structure": "a calculated one from the Alexandria database"}, "ground_state": {"method": "r²SCAN+rVV10", "program": "our DFT code", "energy_above_hull_meV_per_atom": 14, "magnetic_order": "none"}, "notes_on_the_results": {"notes": ["Part of Ce 5d lies far down, among the s bands, which pull its lower mark down to −9.6 eV, and can pull its centre too, which comes out at −2.81 eV, so neither is given as a value.", "Part of Hf 5d lies far down, among the s bands, which pull its lower mark down to −8.0 eV, and can pull its centre too, which comes out at −2.52 eV, so neither is given as a value.", "The remaining notes are on the crystal's structure and ground state.", "In r²SCAN+rVV10, a gap as narrow as this crystal's is often half the real one, or less.", "Its Ce comes out tetravalent, with no moment, which is doubtful in a compound without N, O, F or Cl: in our tests Ce was trivalent in all 30 such compounds that had a gap and a measured structure, though most of their formulas ask for that. So the real crystal, if it exists, may have moments on Ce, and then a narrower gap or none, whatever the method's usual error."]}, "run_times": {"this_property": ["Our DFT code, r²SCAN+rVV10 single point with density of states, 2 runs (8 atoms, 140 k-points, 832-point k-mesh for the density of states): 25 to 31 s each on 16 vCPUs (Intel Xeon).", "Of these, the runs added for the analysis of the shells (methods run: r²SCAN+rVV10) used 8.3 vCPU-minutes.", "Of these, the runs added for the analysis of the band edges (methods run: r²SCAN+rVV10) used 6.7 vCPU-minutes.", "A calculation may also rest on runs that weren't added for it."]}}